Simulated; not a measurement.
{"formula": "SmScO3", "space_group": "Pnma", "property": "dielectric response", "method": {"name": "r²SCAN perturbation theory, at 0 K", "program": "our DFT code", "known_error": "In our tests against measurements, in r²SCAN, electronic permittivities under 5, in transition metals' compounds, were typically 10% off (4 crystals), and static ones from 20 to 40 were 16% off (20, mostly measured at room temperature); in oxides with 4f in the core, three electronic ones were within 7% and four static ones under 30 were 1 to 22% off."}, "notes": ["The indices and the reflectance, at normal incidence, hold well below the gap and above the vibrations, and the polarisability is by Clausius and Mossotti's relation. A single permittivity is a mean over directions, and the single index and the reflectance follow from the mean electronic permittivity. The principal indices are listed lowest first, and the birefringence is their spread.", "Tensors have x along a and y in the plane of a and b, and a Born tensor is that of the atom at its site's listed position, with a row for each direction of the field. An element's sites are numbered in the structure's order.", "The listed frequencies are harmonic, at Γ and transverse, with each degenerate set given once. Stability away from Γ wasn't calculated.", "The remaining notes are on the crystal's structure and ground state.", "Sm is calculated as trivalent, with its 4f electrons held in the core, so their moment and levels are left out. Its PAW file is pslibrary's, regenerated with an added f projector that was set by agreement with VASP.", "Sm's empty 4f level may really lie below the conduction band, and narrow the gap.", "The gap in r²SCAN is usually too narrow, unless a real 4f level lies inside it."], "caution": "The crystal's structure or ground state is in some doubt; see the notes after the results.", "structure": {"cell": {"a": 5.774, "b": 7.966, "c": 5.513}, "sites": [["Sm", "4c", 0.0603, 0.25, 0.4825], ["Sc", "4a", 0, 0, 0], ["O", "4c", 0.4542, 0.25, 0.6167], ["O", "8d", 0.1971, 0.5612, 0.6952]], "relaxed_in": "r²SCAN", "starting_structure": "a measured one from the Crystallography Open Database"}, "values": {"static_permittivity": 23.9, "electronic_permittivity": 4.47, "ionic_permittivity": 19.4, "refractive_index": 2.11, "principal_refractive_indices": [2.079, 2.128, 2.136], "birefringence": 0.057, "reflectance_below_the_gap": 0.128, "electronic_polarisability_Å3_per_formula_unit": 8.12, "static_permittivity_tensor": [[21.4, 0, 0], [0, 25.1, 0], [0, 0, 25.1]], "electronic_permittivity_tensor": [[4.53, 0, 0], [0, 4.32, 0], [0, 0, 4.56]], "born_charges_e": [{"site": "Sm", "mean": 3.91, "tensor": [[4.03, 0, 0.1], [0, 3.57, 0], [0.27, 0, 4.13]]}, {"site": "Sc", "mean": 3.99, "tensor": [[4.04, -0.15, 0.12], [-0.13, 3.93, 0.09], [0.15, 0.16, 3.99]]}, {"site": "O1", "mean": -2.65, "tensor": [[-2.21, 0, -0.41], [0, -3.07, 0], [-0.4, 0, -2.67]]}, {"site": "O2", "mean": -2.62, "tensor": [[-2.93, 0.19, 0.42], [0.23, -2.21, 0.02], [0.39, -0.02, -2.72]]}], "infrared_active_frequencies_cm-1": [102, 114, 139, 170, 191, 199, 241, 284, 287, 293, 299, 332, 339, 341, 361, 374, 379, 414, 431, 465, 479, 483, 488, 526, 551], "permittivity_that_each_adds": [0.22, 0.21, 3.94, 3.48, 0.02, 1.8, 0.46, 1.4, 0.71, 1.42, 0.04, 0.2, 1.72, 0.52, 0.18, 0.79, 1.01, 0.37, 0.31, 0.0, 0.23, 0.0, 0.19, 0.13, 0.02], "other_optical_frequencies_cm-1": [88, 114, 116, 117, 129, 129, 159, 163, 216, 229, 243, 251, 291, 297, 319, 331, 347, 371, 375, 409, 443, 445, 448, 454, 473, 483, 494, 495, 525, 613, 656, 667], "highest_polar_longitudinal_frequency_cm-1": 676}, "measured": ["The measured highest Raman-active phonon that isn't an LO mode is 665 cm⁻¹, at room temperature, by Raman scattering, on a single crystal (Chaix-Pluchery and Kreisel, arXiv:1005.4291, 2010).", "The measured static permittivity is 24, a mean over directions, at room temperature, by capacitance measurements, on single crystals (Coh et al., arXiv:1005.2767, 2010).", "The measured static permittivity is 19.9, along a, at room temperature, by capacitance measurement, on a single crystal (Coh et al., arXiv:1005.2767, 2010). In this crystal's measurements the axes have been renamed where needed, so that they should be the calculated cell's. The papers may name them otherwise.", "The measured static permittivity is 29, along b, at room temperature, by capacitance measurement, on a single crystal (Coh et al., arXiv:1005.2767, 2010). In this crystal's measurements the axes have been renamed where needed, so that they should be the calculated cell's. The papers may name them otherwise.", "The measured static permittivity is 23.1, along c, at room temperature, by capacitance measurement, on a single crystal (Coh et al., arXiv:1005.2767, 2010). In this crystal's measurements the axes have been renamed where needed, so that they should be the calculated cell's. The papers may name them otherwise.", "A measured frequency includes anharmonicity, which a harmonic one leaves out, and a mode that the measurement doesn't see can lie higher.", "A static permittivity can change greatly with temperature where a phonon is soft.", "Measured: highest zone-centre phonon 665 cm⁻¹ (295 K, polarized Raman).", "Measured on SmScO3 (Pnma): refractive index 2.07 (film, ellipsometry at 400 nm).", "Measured: static permittivity 24 (capacitance at room temperature).", "Measured: static permittivity 18 (perovskite, single crystal)."], "ground_state": {"method": "r²SCAN", "program": "our DFT code", "energy_above_hull_meV_per_atom": 0, "magnetic_order_without_4f_moments": "none"}, "notes_on_the_results": {"notes": ["Of the 19.4 that the ions add to the mean permittivity, 3.94 comes from the vibration at 139 cm⁻¹ (kinetic energy 67% O, 21% Sm and 12% Sc), 3.48 from that at 170 cm⁻¹ (55% O, 29% Sm and 16% Sc) and 1.80 from that at 199 cm⁻¹ (41% O, 34% Sm and 25% Sc). The lowest vibration that adds 0.1 or more is at 102 cm⁻¹ (82% Sm and 13% Sc), and adds 0.22. The polar vibrations' mean frequency, weighted by what each adds and taken over inverse squares, is 197 cm⁻¹.", "The lowest optical vibration's kinetic energy is 78% Sm and 16% O, and the highest one's 100% O.", "The structure's symmetry forbids piezoelectricity.", "The remaining notes are on the crystal's structure and ground state.", "Learned potentials relaxed some other structures of this formula and put them higher, and DFT didn't calculate them, so one may still be lower."]}, "run_times": {"this_property": ["Our DFT code, r²SCAN DFPT Γ-point phonons, permittivity and Born charges with their ground state (20 atoms, 36 k-points, 144-point k-mesh for the field's response in a reduced basis): 21 min on 4 vCPUs (Intel Xeon 6975P-C)."]}}